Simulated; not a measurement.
{"formula": "V2Ni5Ru", "space_group": "Pbam", "property": "Bader charges", "method": {"name": "r²SCAN, with Bader's analysis of the density", "program": "our DFT code", "known_error": "In our tests on over 100 crystals, our DFT code's and VASP's mean charges of an element differed by 0.01 e in the median, and by about 0.3 e at most, in perchlorates, where our DFT code's match a calculation with all the electrons."}, "notes": ["A Bader charge is not an oxidation state: in a salt it's usually smaller, and in an alloy it also counts how the atoms share the space.", "Our own script averages the atoms' charges, and gives any maximum of the density on a bond between two like atoms of a non-metal or metalloid to those atoms.", "Electrons between the atoms, as in an electride, count as an atom's unless the density has a maximum there."], "structure": {"cell": {"a": 5.091, "b": 10.136, "c": 3.508}, "sites": [["V", "4g", 0.2418, 0.3755, 0], ["Ni", "2b", 0, 0, 0.5], ["Ni", "4g", 0.2335, 0.1302, 0], ["Ni", "4h", 0.0214, 0.7526, 0.5], ["Ru", "2d", 0, 0.5, 0.5]], "relaxed_in": "r²SCAN", "starting_structure": "a calculated one from the Alexandria database"}, "values": {"mean_charges_e": {"V": 1.16, "Ni": -0.35, "Ru": -0.6}, "mean_basin_volumes_Å3": {"V": 9.1, "Ni": 11.4, "Ru": 15.1}}, "ground_state": {"method": "r²SCAN", "program": "our DFT code", "energy_above_hull_meV_per_atom": 14, "magnetic_order": "none"}, "run_times": {"this_property": ["Our DFT code, r²SCAN single point with Bader charges (16 atoms, 512 k-points): 59 s on 16 vCPUs (Intel Xeon)."]}}